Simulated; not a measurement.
{"formula": "Pb6B10O21", "space_group": "P-1", "property": "point defect", "of": {"defect": "F on O's site", "site": ["O", "2i", 0.4475, 0.7778, 0.471]}, "method": {"name": "HSE06 supercell at one k-point, with the atoms held where r²SCAN left them after a search in PBEsol, and corrected for its size", "program": "VASP 6.6.1, with our DFT code for the band gap and the permittivities, and pydefect 0.10.1 for the correction"}, "notes": ["Only the nearest neighbours are listed, so longer bonds may be left out.", "The remaining notes are on the crystal's structure and ground state.", "The gap in r²SCAN is typically 20 to 30% too narrow, by our tests.", "With spin–orbit coupling a gap in r²SCAN is usually too narrow, so it needn't be nearer the real one than the gap without."], "caution": "Some of these results are doubtful; see the notes after them.", "values": {"host_band_gap_eV": 4.36, "stable_charges": [1, 0, -1], "transition_levels": [{"charges": "+1/0", "above_valence_band_eV": 3.69, "below_conduction_band_eV": 0.67}, {"charges": "0/-1", "above_valence_band_eV": 3.72, "below_conduction_band_eV": 0.64}]}, "structure": {"cell": {"a": 6.848, "b": 7.007, "c": 11.185, "alpha": 82.92, "beta": 78.3, "gamma": 61.16}, "sites": [["Pb", "2i", 0.0344, 0.7608, 0.5898], ["Pb", "2i", 0.241, 0.2638, 0.064], ["Pb", "2i", 0.3438, 0.1433, 0.6986], ["B", "2i", 0.1674, 0.5344, 0.2979], ["B", "2i", 0.2179, 0.869, 0.9451], ["B", "2i", 0.2768, 0.8255, 0.2415], ["B", "2i", 0.4444, 0.5672, 0.796], ["B", "2i", 0.4727, 0.3291, 0.4272], ["O", "1a", 0, 0, 0], ["O", "2i", 0.0312, 0.4816, 0.7112], ["O", "2i", 0.1135, 0.7674, 0.2938], ["O", "2i", 0.2328, 0.0375, 0.2379], ["O", "2i", 0.2455, 0.4286, 0.4179], ["O", "2i", 0.2604, 0.6828, 0.8919], ["O", "2i", 0.3519, 0.4227, 0.2002], ["O", "2i", 0.3717, 0.6641, 0.6739], ["O", "2i", 0.3737, 0.9359, 0.9455], ["O", "2i", 0.4475, 0.7778, 0.471], ["O", "2i", 0.4989, 0.6697, 0.2001]], "relaxed_in": "r²SCAN", "starting_structure": "a measured one from the Crystallography Open Database"}, "ground_state": {"method": "r²SCAN", "program": "our DFT code", "energy_above_hull_meV_per_atom": 1, "magnetic_order": "none"}, "notes_on_the_results": {"notes": ["Charges from +1 to −1 were calculated, in a supercell of 111 atoms whose images lie 11.9 Å apart. There, at one mean-value k-point, away from Γ, VASP relaxed twelve defect structures with PBEsol, and then, with r²SCAN, the best at each charge that the defect held. A relaxation stops, often at its first step in the second functional, once it is predicted to gain under 4 meV more in the first or 8 meV in the second, and that gain is counted. One that runs out of steps may have up to 50 meV left. The size correction (after Kumagai and Oba) uses a static permittivity taken as 10.6 to 19.3 by axis. In our DFT code's perturbation theory with r²SCAN a polar vibration is too near zero in frequency to fix the permittivity, and that vibration is taken as real and very soft. Of three sites it is on the one that is lowest at a charge of +1, by 0.41 and 1.01 eV in PBEsol. Its other charges were started only there, and on another site its levels may differ. Of the eleven sites that O has, only three were calculated.", "VASP then ran HSE06 on three of the defect's structures and on the perfect cell, with the atoms held. Those are the states that were stable in r²SCAN or might become so, and the hybrid hasn't tested any other charge. The valence-band top is the perfect cell's highest level, moved by r²SCAN's step from its k-point to the true top, and the gap of 4.4 eV is HSE06's by our DFT code. These values leave out spin–orbit coupling, which narrows the ground state's gap by 0.22 eV.", "As the Fermi level rises through the gap, the defect's charge goes from +1 to 0, then −1. (+1/0) lies 3.69 eV above the valence-band top and 0.67 eV below the conduction-band bottom. (0/−1) lies 3.72 eV above the valence-band top and 0.64 eV below the conduction-band bottom.", "Counting from the valence-band top, the study from r²SCAN's energies, in the same gap, has (+1/0) at 3.12 eV; (0/−1) unsettled at 4.18 eV. That study's energy at a charge of 0 isn't plain r²SCAN's, whose self-interaction tends to spread a carrier. The trapped electron's energy is taken from its orbital, as calculated in the same structure without that carrier.", "At a charge of +1, it has 1 B at 1.39 Å, where O had 1 B at 1.34 Å. At a charge of 0, with one unpaired electron and 67% of the atoms' spin on one Pb, it has 1 B at 1.37 Å, where O had 1 B at 1.34 Å, and lies 0.4 Å off the site. At a charge of −1, it has 1 B at 1.39 Å, where O had 1 B at 1.34 Å, and lies 0.3 Å off the site.", "With self-interaction taken out, the study in r²SCAN traps an electron 1.24 eV from the conduction-band bottom, at a charge of 0. Methods can differ by half an eV or more on such a carrier, even on one structure.", "The charge 0 is stable by only 0.02 eV, which is within this method's error, so it may not be stable at all. In the study in r²SCAN, the last electron at a charge of −1 is bound hardly more deeply, if at all, than one that traps itself in the perfect crystal, which gains 0.71 eV with its self-interaction avoided. So it may belong or pass to the host, and that charge may not be stable. In such a compound of Pb, HSE06's gap may be too wide as well as too narrow, and the levels' depths err with it."], "on_the_method": {"known_error": "Twenty donors' levels were 0.13 eV from measured ones on average, but the eight deeper than 0.1 eV were 0.3 off and the worst 1.2."}}, "run_times": {"this_property": ["Our DFT code, r²SCAN single point (37 atoms, 24 k-points): 6 s on 16 vCPUs (AMD EPYC).", "Our DFT code, HSE06 single point with band energies (37 atoms, 18 k-points, bands at 3 k-points): 3.5 min on 16 vCPUs (AMD EPYC).", "Our DFT code, r²SCAN single point with band energies (37 atoms, 48 k-points, bands at 4 k-points): 16 s on 16 vCPUs (AMD EPYC).", "Our DFT code, r²SCAN DFPT Γ-point phonons, permittivity and Born charges with their ground state (37 atoms, 24 k-points, further k-points of its own for the field's response): 2.1 min on 16 vCPUs (Intel Xeon).", "pydefect, finite-size charge corrections, 19 runs: 2 to 7 s each on 4 vCPUs (AMD EPYC), summing to 56 s.", "Its runs, timed or not, include those on the perfect crystal, and the semilocal search for the defect's structures."]}}